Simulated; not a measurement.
{"series": "Ions by the loss of Br from PHₙBr, in the gas", "what_changes": "the number of H ligands, n", "about": "These values are gathered from the members' own records, and the series may have further members that aren't given here. A pair of members is compared in the methods that have both. The methods disagree on it if two put it in opposite orders, each by more than any stated margin, and it's otherwise too close to tell if one is within that margin. Signs are counted likewise. A percentage is null where the mean size is within the margin. Agreement between methods doesn't show that they're right.", "quantities": [{"quantity": "the threshold at 0 K of dissociative attachment, with the electron on what is lost, in eV", "methods_and_checks": ["A threshold is the least energy that an electron has to bring for the parts at rest, with no barrier or resonance calculated, and a negative one means that the step gives out energy. Single points in PySCF, in a triple-zeta basis with diffuse functions (quadruple zeta for CCSD(T)), on ωB97X-D3(BJ) structures, with a shared spin–orbit shift and, unless the value is vertical, zero-point energy. A member may never have been made. Each ion has the lowest form that any start reached. Other isomers weren't searched for, and may lie lower. Thresholds of attachment aren't checked against measurements."], "members": [{"member": "e⁻ + PBr → P + Br⁻", "ωB97M-V": -0.48, "PBE0-D3(BJ)": -0.36, "r²SCAN-D4": -0.38, "B2GP-PLYP-D3(BJ)": -0.53, "CCSD(T)": -0.66}, {"member": "e⁻ + PHBr → PH + Br⁻", "ωB97M-V": -0.5, "PBE0-D3(BJ)": -0.44, "r²SCAN-D4": -0.5, "B2GP-PLYP-D3(BJ)": -0.56, "CCSD(T)": -0.63}, {"member": "e⁻ + PH2Br → PH2 + Br⁻", "ωB97M-V": -0.52, "PBE0-D3(BJ)": -0.52, "r²SCAN-D4": -0.63, "B2GP-PLYP-D3(BJ)": -0.59, "CCSD(T)": -0.61}], "agreement": {"margin": 0.05, "all methods": {"on_each_member's_sign": {"agree": 3, "disagree": 0}, "on_each_pair's_order": {"agree": 0, "disagree": 0, "too_close_to_tell": 3}}, "PBE0-D3(BJ) against ωB97M-V": {"on_each_member's_sign": {"agree": 3, "disagree": 0}, "on_each_pair's_order": {"agree": 0, "disagree": 0, "too_close_to_tell": 3}, "mean_difference": 0.06, "mean_absolute_difference_as_percent_of_the_mean_size": 12.0, "mean_absolute_difference_in_changes_between_members_as_percent_of_their_mean_size": null}, "r²SCAN-D4 against ωB97M-V": {"on_each_member's_sign": {"agree": 3, "disagree": 0}, "on_each_pair's_order": {"agree": 0, "disagree": 0, "too_close_to_tell": 3}, "mean_difference": -0.00333, "mean_absolute_difference_as_percent_of_the_mean_size": 14.0, "mean_absolute_difference_in_changes_between_members_as_percent_of_their_mean_size": null}, "B2GP-PLYP-D3(BJ) against ωB97M-V": {"on_each_member's_sign": {"agree": 3, "disagree": 0}, "on_each_pair's_order": {"agree": 0, "disagree": 0, "too_close_to_tell": 3}, "mean_difference": -0.06, "mean_absolute_difference_as_percent_of_the_mean_size": 12.0, "mean_absolute_difference_in_changes_between_members_as_percent_of_their_mean_size": null}, "CCSD(T) against ωB97M-V": {"on_each_member's_sign": {"agree": 3, "disagree": 0}, "on_each_pair's_order": {"agree": 0, "disagree": 0, "too_close_to_tell": 3}, "mean_difference": -0.133, "mean_absolute_difference_as_percent_of_the_mean_size": 26.7, "mean_absolute_difference_in_changes_between_members_as_percent_of_their_mean_size": null}}}, {"quantity": "the threshold at 0 K of dissociative ionisation, in eV", "methods_and_checks": ["A threshold is the least energy that an electron has to bring for the parts at rest, with no barrier or resonance calculated, and a negative one means that the step gives out energy. Single points in PySCF, in a triple-zeta basis with diffuse functions (quadruple zeta for CCSD(T)), on ωB97X-D3(BJ) structures, with a shared spin–orbit shift and, unless the value is vertical, zero-point energy. A member may never have been made. Each ion has the lowest form that any start reached. Other isomers weren't searched for, and may lie lower. The check that follows covers only the members that are marked as within it. On 16 measured thresholds of dissociative ionisation (of halomethanes, three hydrides and three carbonyls), ωB97M-V is off by a mean of 0.25 eV (2.1%), which passes the limit of 3% that was set beforehand, as do its trends."], "members": [{"member": "e⁻ + PBr → P⁺ + Br + 2 e⁻", "ωB97M-V": 13.0, "PBE0-D3(BJ)": 13.42, "r²SCAN-D4": 13.56, "B2GP-PLYP-D3(BJ)": 13.04, "CCSD(T)": 13.09}, {"member": "e⁻ + PHBr → PH⁺ + Br + 2 e⁻", "ωB97M-V": 12.69, "PBE0-D3(BJ)": 13.07, "r²SCAN-D4": 13.22, "B2GP-PLYP-D3(BJ)": 12.73, "CCSD(T)": 12.76}, {"member": "e⁻ + PH2Br → PH2⁺ + Br + 2 e⁻", "ωB97M-V": 12.39, "PBE0-D3(BJ)": 12.73, "r²SCAN-D4": 12.85, "B2GP-PLYP-D3(BJ)": 12.44, "CCSD(T)": 12.44}], "agreement": {"margin": 0.05, "all methods": {"on_each_member's_sign": {"agree": 3, "disagree": 0}, "on_each_pair's_order": {"agree": 3, "disagree": 0}}, "PBE0-D3(BJ) against ωB97M-V": {"on_each_member's_sign": {"agree": 3, "disagree": 0}, "on_each_pair's_order": {"agree": 3, "disagree": 0}, "mean_difference": 0.38, "mean_absolute_difference_as_percent_of_the_mean_size": 3.0, "mean_absolute_difference_in_changes_between_members_as_percent_of_their_mean_size": 13.1}, "r²SCAN-D4 against ωB97M-V": {"on_each_member's_sign": {"agree": 3, "disagree": 0}, "on_each_pair's_order": {"agree": 3, "disagree": 0}, "mean_difference": 0.517, "mean_absolute_difference_as_percent_of_the_mean_size": 4.1, "mean_absolute_difference_in_changes_between_members_as_percent_of_their_mean_size": 16.4}, "B2GP-PLYP-D3(BJ) against ωB97M-V": {"on_each_member's_sign": {"agree": 3, "disagree": 0}, "on_each_pair's_order": {"agree": 3, "disagree": 0}, "mean_difference": 0.0433, "mean_absolute_difference_as_percent_of_the_mean_size": 0.3, "mean_absolute_difference_in_changes_between_members_as_percent_of_their_mean_size": 1.6}, "CCSD(T) against ωB97M-V": {"on_each_member's_sign": {"agree": 3, "disagree": 0}, "on_each_pair's_order": {"agree": 3, "disagree": 0}, "mean_difference": 0.07, "mean_absolute_difference_as_percent_of_the_mean_size": 0.6, "mean_absolute_difference_in_changes_between_members_as_percent_of_their_mean_size": 6.6}}}, {"quantity": "the threshold at 0 K of dissociative attachment, with the electron on what remains, in eV", "methods_and_checks": ["A threshold is the least energy that an electron has to bring for the parts at rest, with no barrier or resonance calculated, and a negative one means that the step gives out energy. Single points in PySCF, in a triple-zeta basis with diffuse functions (quadruple zeta for CCSD(T)), on ωB97X-D3(BJ) structures, with a shared spin–orbit shift and, unless the value is vertical, zero-point energy. A member may never have been made. Each ion has the lowest form that any start reached. Other isomers weren't searched for, and may lie lower. Thresholds of attachment aren't checked against measurements."], "members": [{"member": "e⁻ + PBr → P⁻ + Br", "ωB97M-V": 1.97, "PBE0-D3(BJ)": 2.14, "r²SCAN-D4": 2.18, "B2GP-PLYP-D3(BJ)": 2.04, "CCSD(T)": 1.92}, {"member": "e⁻ + PHBr → PH⁻ + Br", "ωB97M-V": 1.71, "PBE0-D3(BJ)": 1.86, "r²SCAN-D4": 1.85, "B2GP-PLYP-D3(BJ)": 1.77, "CCSD(T)": 1.67}, {"member": "e⁻ + PH2Br → PH2⁻ + Br", "ωB97M-V": 1.48, "PBE0-D3(BJ)": 1.6, "r²SCAN-D4": 1.57, "B2GP-PLYP-D3(BJ)": 1.54, "CCSD(T)": 1.44}], "agreement": {"margin": 0.05, "all methods": {"on_each_member's_sign": {"agree": 3, "disagree": 0}, "on_each_pair's_order": {"agree": 3, "disagree": 0}}, "PBE0-D3(BJ) against ωB97M-V": {"on_each_member's_sign": {"agree": 3, "disagree": 0}, "on_each_pair's_order": {"agree": 3, "disagree": 0}, "mean_difference": 0.147, "mean_absolute_difference_as_percent_of_the_mean_size": 8.5, "mean_absolute_difference_in_changes_between_members_as_percent_of_their_mean_size": 10.2}, "r²SCAN-D4 against ωB97M-V": {"on_each_member's_sign": {"agree": 3, "disagree": 0}, "on_each_pair's_order": {"agree": 3, "disagree": 0}, "mean_difference": 0.147, "mean_absolute_difference_as_percent_of_the_mean_size": 8.5, "mean_absolute_difference_in_changes_between_members_as_percent_of_their_mean_size": 24.5}, "B2GP-PLYP-D3(BJ) against ωB97M-V": {"on_each_member's_sign": {"agree": 3, "disagree": 0}, "on_each_pair's_order": {"agree": 3, "disagree": 0}, "mean_difference": 0.0633, "mean_absolute_difference_as_percent_of_the_mean_size": 3.7, "mean_absolute_difference_in_changes_between_members_as_percent_of_their_mean_size": 2.0}, "CCSD(T) against ωB97M-V": {"on_each_member's_sign": {"agree": 3, "disagree": 0}, "on_each_pair's_order": {"agree": 3, "disagree": 0}, "mean_difference": -0.0433, "mean_absolute_difference_as_percent_of_the_mean_size": 2.5, "mean_absolute_difference_in_changes_between_members_as_percent_of_their_mean_size": 2.0}}}]}